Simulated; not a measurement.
{"property": "core-level binding energies and their shifts (XPS)", "surface": "α-cristobalite SiO₂(101) with 4.9 single silanols per nm²", "species": "What this step leaves on the surface.", "step": "Co-reactant's ligand exchange, on α-cristobalite SiO₂(101) with 4.9 single silanols per nm²: first MoCl₅ binds at O–H and loses Cl as HCl; and in this step iPrOH replaces the grafted group's Cl with OiPr, releasing HCl", "equation": "O–MoCl₄* + iPrOH → O–MoCl₃(OiPr)* + HCl", "notation": "A star marks what is bound to the surface. The atoms before a grafted atom count the surface's hydrogens that its ligands have taken, and it may be bonded to more.", "molecules": ["MoCl₅, molybdenum pentachloride", "iPrOH, isopropanol", "HCl, hydrogen chloride"], "structure_from": "r²SCAN+rVV10 in our DFT code relaxed it, after a search with a learned potential. In that functional the step's energy is -0.63 eV, where a negative one is downhill. That doesn't show that the step occurs, and the product may have lower forms.", "series": ["Core levels after a step on α-cristobalite SiO₂(101) with 4.9 single silanols per nm²: first MCl₅ binds at O–H and loses Cl as HCl; and in this step iPrOH replaces the grafted group's Cl with OiPr, releasing HCl, changing the central atom M", "Core levels after a step on α-cristobalite SiO₂(101) with 4.9 single silanols per nm²: first a precursor of Mo binds at O–H and loses Cl as HCl; and in this step iPrOH replaces the grafted group's Cl with OiPr, releasing HCl, changing the rest of the precursor", "Core levels after a step on α-cristobalite SiO₂(101) with 4.9 single silanols per nm²: first MoCl₅ binds at O–H and loses Cl as HCl; and in this step HY replaces the grafted group's Cl with Y, releasing HCl, changing the molecule HY"], "slab": "The slab was cut from the bulk crystal, with two sheets of tetrahedra. Its lowest layers are held at the bulk's places, and their cut bonds are capped with H. Its top was annealed with the learned potential PET-MAD-S 1.6, and r²SCAN+rVV10 then chose among several forms. Here its cell has 65 O, 32 Si, 22 H, Mo, 3 Cl and 3 C in all, on 1.63 nm², which makes 0.61 of the added species per nm².", "definition": "A binding energy is the energy that takes one electron out of that atom's core shell, with the other electrons relaxed and the nuclei held, as in the main line of an X-ray photoelectron spectrum (XPS). It counts from the clean face's vacuum level, with the substrate's own lines held where they are on the clean face, as spectra are aligned in practice. A measured spectrum counts from the sample's Fermi level, and so lies several eV lower, so it's the distances between the lines here, the substrate's included, that compare with one. A shift is this line less the other, so that a positive one is a higher binding energy. Its initial-state part is the change in the depth of the shell's Kohn–Sham level without a hole, and its final-state part is the rest, which is negative where the hole is better screened. Satellites, multiplets and vibrations are left out.", "method": "Plane-wave PAW DFT in VASP 6.6.1, in r²SCAN, HSE06 and PBEsol, all on that one structure, with a cutoff of 450 eV, real-space projectors, Gaussian smearing of 0.05 eV, the Γ point, and the Coulomb kernel cut off across the vacuum. The PAW files are O, Si_GW, H, Mo_sv, Cl_GW and C. Each energy is the difference of two self-consistent total energies, with and without the hole (ΔSCF). The hole is spherical and has no spin, and the rest of the core is frozen. The runs are spin-polarised, with the total moment held at 1 μB. The electron leaves the slab. Our own classical correction turns the thin slab, with a hole in every cell, into a thick solid with one hole. It treats the hole as a charge in a layered dielectric (after Komsa and Pasquarello, Phys. Rev. Lett. 110, 095505, 2013), whose permittivity is the slab's own answer to a field in r²SCAN. With a hole the bands' fillings are held, with few or no empty bands, so VASP's warnings of too few bands and of their order are expected. The energy is minimised until a step gains under 3 meV, or for at most 21 steps (twice, if those still gain over 30), in PBEsol from the ground state's orbitals, and then in each other functional from the last one's. That aims at the state which grows out of the ground state, though where the hole pulls an empty level down, electrons can drift into it. Charges are Bader's, from critic2, and count the hole's own. They're only a rough guide to a shift, since a hole makes its atom's basin swell, and the border between two atoms of one element moves easily. So a species' gain of Bader electrons overstates what the hole draws from the slab, most of all where its atom is bonded to the surface. A bond here is a distance within about 0.4 Å of the sum of two covalent radii.", "scale": "", "known_errors": "Our lab check was on OH, water and small molecules on oxides, half of them on TiO₂. r²SCAN missed 14 measured shifts between two lines of one element in one sample by 0.30 eV on average, or 11% of their mean size (HSE06 by 0.31 eV and PBEsol by 0.29 eV), and by 1.1 at most, and had the right sign in 14 of the 14 of 0.2 eV or more. It missed 4 distances between lines of unlike elements by 0.34 eV on average, or 0.16% (HSE06 by 0.26 eV and PBEsol by 0.53 eV), and by 0.5 at most. That met our own marks. It had no case like this one, with such a species on this sort of substrate, so these values' errors may be larger. A transition metal's own line in a compound is less sure: r²SCAN missed 6 measured shifts of Ti, Cr, Fe and Co between gases by 0.45 eV on average, or 18% (HSE06 by 0.30 eV). The scale of Mo is set in a metallic crystal, and carries over to other materials less well. On such scales r²SCAN's binding energies of gases were off from measurements by -0.1 to +0.1 eV for Sn, -1.2 to -0.3 eV for Ti, -1.1 to -0.3 eV for Cr, +0.3 to +0.4 eV for Fe and +0.2 to +0.9 eV for Co (at most 0.3%), and no other element was tested. A distance between such a line and another element's has that error too, and shifts between like compounds should be surer. On the molecules by which we chose the PAW files, r²SCAN's shifts differed on average from those of all-electron PySCF, whose whole core relaxes, by 0.17 eV for Mo (3%; 4 molecules; 0.04 eV in the final-state part alone), 0.09 eV for Cl (3%; 7 molecules; 0.03 eV in the final-state part alone), 0.03 eV for O (2%; 8 molecules; 0.05 eV in the final-state part alone), 0.05 eV for C (1%; 10 molecules; 0.03 eV in the final-state part alone) and 0.18 eV for Si (7%; 6 molecules; 0.11 eV in the final-state part alone). In tests on a few insulators and semiconductors, a line moved by 0.03 eV on average and 0.16 at most with the holes twice as far apart, at the same coverage (21 holes, in PBEsol); by 0.03 eV on average and 0.10 at most with a thicker slab (9 holes, in PBEsol); by 0.01 eV on average and 0.08 at most with a finer k-mesh (15 holes, in PBEsol); by 0.03 eV on average and 0.13 at most with a cutoff of 600 eV and exact projectors (9 holes, in r²SCAN). Between our thin slabs of one compound, the distance of the substrate's own lines from each other varies by up to about 0.4 eV (0.7 in SrTiO₃). No shift of a surface species from a free molecule was checked against measurements, and such a one also has the error of the face's vacuum level. The lines are for this coverage, and include the field of the species in the other cells. In three PBEsol tests outside metals, a quarter of the coverage moved a line by 0.14 to 0.37 eV, or 14 to 27% of the species' change to the vacuum level. A line also depends on its structure: bonds 0.02 Å shorter moved one molecule's Hf 4f by 0.22 eV.", "substrate": {"about": "Its own lines are of a hole on one atom near the clean slab's middle, which is only 4 Å under its outermost atoms, moved by their initial-state shifts to the mean of that element's atoms there.", "binding_energy_eV": {"Si 2p3/2": {"r²SCAN": 108.64, "HSE06": 108.69, "PBEsol": 108.4}, "O 1s": {"r²SCAN": 537.97, "HSE06": 537.95, "PBEsol": 537.94}}, "electronic_permittivity_in_the_slab's_middle_in_r²SCAN": 2.2, "change_of_the_vacuum_level_from_the_clean_face's_in_r²SCAN_eV": -0.1}, "lines": [{"line": "Mo 3d5/2", "atom": "Mo1", "which_is": "Mo in C3H7Cl3MoO, bonded to O and 3 Cl, and to 2 O of the surface", "atoms_like_it_with_itself": 1, "bond_lengths_ang": {"O": [1.8], "Cl": [2.26, 2.36, 2.43], "surface O": [1.88, 2.34]}, "height_over_the_clean_face's_outermost_heavy_atom_ang": 1.3, "doubt": "The atom has a moment, so its measured line is split by the hole's spin, and this is only about the mean of those parts. The functionals differ by over 1 eV, which is far more than usual.", "binding_energy_eV": {"r²SCAN": 238.07, "HSE06": 238.87, "PBEsol": 237.5}, "shifts": [{"from": "free Mo(CO)6's Mo bonded to 6 C", "eV": {"r²SCAN": 3.23, "HSE06": 4.02, "PBEsol": 2.7}, "initial-state_part_in_r²SCAN_eV": 3.82, "final-state_part_in_r²SCAN_eV": -0.59}], "in_r²SCAN": {"bader_charge_without_and_with_the_hole_e": [2.34, 2.06], "species'_gain_of_bader_electrons_with_the_hole": 0.36, "moment_without_and_with_the_hole_muB": [0.84, 0.73], "correction_for_the_hole's_images_already_included_eV": 2.21}}, {"line": "Cl 2p3/2", "atom": "Cl2", "which_is": "Cl in C3H7Cl3MoO, bonded to Mo", "atoms_like_it_with_itself": 3, "bond_lengths_ang": {"Mo": [2.36]}, "hydrogen_bonds": ["accepted from O, 2.12 Å from the H"], "height_over_the_clean_face's_outermost_heavy_atom_ang": 1.3, "binding_energy_eV": {"r²SCAN": 204.43, "HSE06": 204.48, "PBEsol": 204.42}, "shifts": [{"from": "free HCl's Cl bonded to H", "eV": {"r²SCAN": -2.96, "HSE06": -2.91, "PBEsol": -2.97}, "initial-state_part_in_r²SCAN_eV": -0.44, "final-state_part_in_r²SCAN_eV": -2.52}], "in_r²SCAN": {"bader_charge_without_and_with_the_hole_e": [-0.55, 0.07], "species'_gain_of_bader_electrons_with_the_hole": 0.16, "range_of_the_like_atoms'_initial-state_shifts_from_this_one_eV": [-0.35, 0.24], "correction_for_the_hole's_images_already_included_eV": 2.19}}, {"line": "O 1s", "atom": "O3", "which_is": "O in C3H7Cl3MoO, bonded to C and Mo", "atoms_like_it_with_itself": 1, "bond_lengths_ang": {"C": [1.43], "Mo": [1.8]}, "height_over_the_clean_face's_outermost_heavy_atom_ang": 2.4, "binding_energy_eV": {"r²SCAN": 537.82, "HSE06": 537.84, "PBEsol": 537.89}, "shifts": [{"from": "the substrate's own line", "eV": {"r²SCAN": -0.15, "HSE06": -0.11, "PBEsol": -0.05}, "initial-state_part_in_r²SCAN_eV": 1.43, "final-state_part_in_r²SCAN_eV": -1.58}, {"from": "free iPrOH's O bonded to H and C", "eV": {"r²SCAN": -0.67, "HSE06": -0.65, "PBEsol": -0.67}, "initial-state_part_in_r²SCAN_eV": 2.27, "final-state_part_in_r²SCAN_eV": -2.94}], "in_r²SCAN": {"bader_charge_without_and_with_the_hole_e": [-0.99, -0.66], "species'_gain_of_bader_electrons_with_the_hole": 0.25, "correction_for_the_hole's_images_already_included_eV": 2.23}}, {"line": "C 1s", "atom": "C4", "which_is": "C in C3H7Cl3MoO, bonded to H, O and 2 C", "atoms_like_it_with_itself": 1, "bond_lengths_ang": {"H": [1.1], "O": [1.43], "C": [1.51, 1.52]}, "height_over_the_clean_face's_outermost_heavy_atom_ang": 2.7, "binding_energy_eV": {"r²SCAN": 292.39, "HSE06": 292.46, "PBEsol": 292.37}, "shifts": [{"from": "free iPrOH's C bonded to H, O and 2 C", "eV": {"r²SCAN": 0.14, "HSE06": 0.15, "PBEsol": 0.07}, "initial-state_part_in_r²SCAN_eV": 1.29, "final-state_part_in_r²SCAN_eV": -1.15}], "in_r²SCAN": {"bader_charge_without_and_with_the_hole_e": [0.46, -0.54], "species'_gain_of_bader_electrons_with_the_hole": 0.16, "correction_for_the_hole's_images_already_included_eV": 2.3}}, {"line": "C 1s", "atom": "C5", "which_is": "C in C3H7Cl3MoO, bonded to 3 H and C", "atoms_like_it_with_itself": 2, "bond_lengths_ang": {"H": [1.09, 1.09, 1.09], "C": [1.52]}, "height_over_the_clean_face's_outermost_heavy_atom_ang": 2.7, "binding_energy_eV": {"r²SCAN": 290.45, "HSE06": 290.46, "PBEsol": 290.44}, "shifts": [{"from": "free iPrOH's C bonded to 3 H and C (the mean of 2 such atoms, at 290.64 eV in r²SCAN, which lie from 290.56 to 290.73)", "eV": {"r²SCAN": -0.19, "HSE06": -0.2, "PBEsol": -0.24}, "initial-state_part_in_r²SCAN_eV": 0.72, "final-state_part_in_r²SCAN_eV": -0.91}], "in_r²SCAN": {"bader_charge_without_and_with_the_hole_e": [-0.05, -1.09], "species'_gain_of_bader_electrons_with_the_hole": 0.11, "correction_for_the_hole's_images_already_included_eV": 2.31}}, {"line": "O 1s", "atom": "O6", "which_is": "surface O bonded to H and Si, and to Mo of the species", "atoms_like_it_with_itself": 1, "bond_lengths_ang": {"H": [0.98], "Si": [1.67], "species Mo": [2.34]}, "hydrogen_bonds": ["donated to O, 1.94 Å from the H"], "height_over_the_clean_face's_outermost_heavy_atom_ang": -0.2, "binding_energy_eV": {"r²SCAN": 538.97, "HSE06": 539.0, "PBEsol": 538.86}, "shifts": [{"from": "the substrate's own line", "eV": {"r²SCAN": 1.0, "HSE06": 1.05, "PBEsol": 0.92}, "initial-state_part_in_r²SCAN_eV": 1.14, "final-state_part_in_r²SCAN_eV": -0.14}], "in_r²SCAN": {"bader_charge_without_and_with_the_hole_e": [-1.48, -0.93], "correction_for_the_hole's_images_already_included_eV": 2.08}}, {"line": "O 1s", "atom": "O7", "which_is": "surface O bonded to Si, and to Mo of the species", "atoms_like_it_with_itself": 1, "bond_lengths_ang": {"Si": [1.65], "species Mo": [1.88]}, "height_over_the_clean_face's_outermost_heavy_atom_ang": -0.3, "binding_energy_eV": {"r²SCAN": 537.27, "HSE06": 537.28, "PBEsol": 537.28}, "shifts": [{"from": "the substrate's own line", "eV": {"r²SCAN": -0.7, "HSE06": -0.67, "PBEsol": -0.66}, "initial-state_part_in_r²SCAN_eV": 0.57, "final-state_part_in_r²SCAN_eV": -1.27}], "in_r²SCAN": {"bader_charge_without_and_with_the_hole_e": [-1.31, -0.81], "correction_for_the_hole's_images_already_included_eV": 2.13}}], "agreement_of_the_functionals": {"shifts_whose_sign_they_agree_on": 6, "shifts_whose_sign_they_disagree_on": 0, "other_shifts_within_0.1_eV_of_zero_in_one_or_more": 2, "their_mean_span": "0.23 eV, or 20% of the shifts' mean size"}, "clean_face's_top_atoms'_binding_energies_in_r²SCAN_eV": ["O bonded to H and Si, 0.3 Å deep: 538.52", "O bonded to 2 Si, 1.3 Å deep: 538.13", "O bonded to 2 Si, 1.9 Å deep: 538.04", "O bonded to 2 Si, 2.9 Å deep: 537.98"], "structure": {"about": "In Å, with z along the outward normal. The atoms with lines are numbered, and the rest of the species and the slab's nearest atoms follow.", "cell_ang": [[12.857, 0.0, 0.0], [-2.052, 12.692, 0.0], [0.0, 0.0, 23.0]], "atoms": ["Mo1 0.00 0.00 0.00", "Cl2 0.45 2.32 0.06", "O3 1.35 -0.34 1.14", "C4 2.55 -1.07 1.43", "C5 3.72 -0.11 1.39", "O6 1.84 0.01 -1.45", "O7 -1.03 0.00 -1.57", "Cl -1.73 0.19 1.44", "Cl -0.25 -2.42 -0.05", "C 2.36 -1.75 2.77", "H 2.23 -1.00 3.56", "H 1.48 -2.40 2.75", "H 3.24 -2.35 3.00", "H 2.65 -1.82 0.64", "H 3.78 0.39 0.42", "H 3.62 0.65 2.16", "H 4.65 -0.66 1.55", "H 2.12 -0.93 -1.57", "Si -1.51 -0.60 -3.03", "Si 2.23 0.96 -2.77", "H 1.45 -2.95 -1.13", "H -1.33 3.18 -0.70", "O 2.48 -0.13 -3.94", "O -1.09 0.51 -4.12", "O -0.74 -1.98 -3.28", "O 0.95 1.87 -3.08", "O 2.20 -2.85 -1.75", "O -3.09 -0.92 -3.15", "O 3.51 1.92 -2.58", "O -1.99 3.65 -1.23", "Si -0.27 1.91 -4.15", "O 4.62 -1.32 -3.02", "Si 3.52 -1.34 -4.20"]}, "run_times": ["the ground state of a slab in VASP, in PBEsol and then r²SCAN and then HSE06, with its answer to a field (126 atoms): 1,823 s on 16 vCPUs (AMD EPYC).", "a core hole of a slab in VASP, in PBEsol and then r²SCAN and then HSE06, 7 runs (126 atoms): 1,102 to 2,404 s each on 16 vCPUs (AMD EPYC, Intel Xeon)."]}